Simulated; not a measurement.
{"formula": "LaNi4Ga8", "space_group": "I4/mmm", "property": "electric field gradients and quadrupole couplings", "method": {"name": "r²SCAN", "program": "our DFT code", "known_error": "In our tests on 74 crystals, 83 quadrupole couplings of various elements lay typically 10% from the measured ones, and within 25% four times in five, though small ones can be far off."}, "notes": ["The gradients are for atoms at rest. Vzz is the tensor's principal value of largest size. A coupling is the size of eQVzz/h, for the isotope's tabulated quadrupole moment Q (Stone, IAEA, INDC(NDS)-0833, 2021). A site's number counts its element's sites in the structure's order.", "The gradient at Ni is less sure than the known error says. In our repeats of gradients over 0.3 × 10²¹ V/m² that passed our other checks, our DFT code's and VASP's sizes differed by over a quarter at 17 of 48 sites of Ni and 12 of 44 of Ir, against 4% of all others."], "caution": "Some of these results are doubtful; see the notes after them.", "values": {"sites": {"La": {"Vzz_1e21_V_per_m2": 7.28, "asymmetry": 0.0, "isotope": "139La", "quadrupole_coupling_size_MHz": 36.3, "highest_NQR_line_MHz": 7.77}, "Ni": {"Vzz_1e21_V_per_m2": -2.57, "asymmetry": 0.02, "isotope": "61Ni", "quadrupole_coupling_size_MHz": 10.1, "highest_NQR_line_MHz": 5.03}, "Ga1": {"Vzz_1e21_V_per_m2": 6.19, "asymmetry": 0.04, "Vzz_axis": "along c", "isotope": "69Ga", "quadrupole_coupling_size_MHz": 25.6, "highest_NQR_line_MHz": 12.8}, "Ga2": {"Vzz_1e21_V_per_m2": 6.7, "asymmetry": 0.33, "Vzz_axis": "at right angles to c", "isotope": "69Ga", "quadrupole_coupling_size_MHz": 27.7, "highest_NQR_line_MHz": 14.1}}}, "structure": {"cell": {"a": 8.641, "c": 5.121}, "sites": [["La", "2a", 0, 0, 0], ["Ni", "8f", 0.25, 0.25, 0.25], ["Ga", "8i", 0.3466, 0, 0], ["Ga", "8j", 0.2727, 0.5, 0]], "relaxed_in": "r²SCAN", "starting_structure": "a calculated one from the Alexandria database"}, "ground_state": {"method": "r²SCAN", "program": "our DFT code", "energy_above_hull_meV_per_atom": 97, "magnetic_order": "none"}, "notes_on_the_results": {"notes": ["By Löwdin's projections, Ga1's p orbital along the axis of Vzz holds 0.63 electrons, and the two across it 0.79 each on average; Ga2's p orbital along the axis of Vzz holds 0.65 electrons, and the two across it 0.81 each on average. These counts move charge from anions to cations, so they compare only between sites with like neighbours, and to about 0.03 electron. In our tests an imbalance of under 0.2 electron followed the gradient poorly.", "At La and Ni, a coarser mesh of k-points may change the gradient by up to a quarter, or by 0.04 × 10²¹ V/m² where it is small."]}, "run_times": {"this_property": ["Our DFT code, r²SCAN single point with electric field gradients (13 atoms, 1,215 k-points): 26 s on 16 vCPUs (Intel Xeon).", "Our DFT code, r²SCAN single point with electric field gradients (13 atoms, 500 k-points): 70 s on 4 vCPUs (Intel Xeon).", "Our DFT code, r²SCAN single point (13 atoms, 500 k-points): 59 s on 4 vCPUs (Intel Xeon).", "Together these used 16 vCPU-minutes."]}}